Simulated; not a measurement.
{"formula": "Ta4Co3", "space_group": "P6/mmm", "property": "magnetic moments under pressure", "method": {"name": "r²SCAN, from cells of slightly less and more volume with the shape and atoms relaxed, at 0 K", "program": "dft", "known_error": "In our tests of r²SCAN on three strongly magnetic metals, the net moment's fall with pressure was within 12% of the measured one in two of them, but three times too small in YFe₂, and in 29 crystals whose d ln m/d ln V was 1 or more, another meta-GGA found no magnetic order in half, and typically differed by a factor of two in the rest."}, "notes": ["The values leave out spin–orbit coupling.", "The remaining notes are on the crystal's structure and ground state.", "r²SCAN puts the magnetic metals Cr, Fe and Co too low in energy beside many of their compounds, so one that has been made can seem unstable, most of all where that element is among its competing phases.", "r²SCAN can give a metal moments that are too large, or that the real one lacks, and can choose the wrong order."], "structure": {"cell": {"a": 4.843, "c": 5.028}, "sites": [["Ta", "2c", "1/3", "2/3", 0], ["Ta", "2e", 0, 0, 0.2506], ["Co", "3g", 0.5, 0, 0.5]], "relaxed_in": "r²SCAN", "starting_structure": "a calculated one from the Alexandria database"}, "values": {"log_moment_slope_with_log_volume": 3.43, "hydrostatic_bulk_modulus_GPa": 216}, "ground_state": {"method": "r²SCAN", "program": "dft", "energy_above_hull_meV_per_atom": 100, "magnetic_order": "antiferromagnetic"}, "notes_on_the_results": {"notes": ["With 2% less and more volume (steps of 0.02 in ln V), and the shape and atoms relaxed, in the same magnetic order, the pressure changes by +4.55 and −4.08 GPa, which is a bulk modulus of 216 GPa. Each 1% of volume changes a by 0.33% and c by 0.34%.", "The integral of the spin density's size, which is 0.61 μB per atom, changes by −6.01% when squeezed and by +7.69% when stretched, so d ln m/d ln V is 3.43."]}, "run_times": {"this_property": ["r²SCAN relaxation in a fixed cell, 5 runs (14 atoms, 500 k-points, spin-polarised): from 27 s (1 step) to 55 s (3 steps) on 16 vCPUs (Intel Xeon), summing to 3.4 min."]}}